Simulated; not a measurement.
{"formula": "Sm2PdO4", "space_group": "Cmce", "property": "band gap", "method": {"name": "HSE06, without phonons or spin–orbit coupling", "program": "our DFT code", "known_error": "We have no test on such crystals, and in our tests on nine compounds of Pd, Pt or Ir without moments, none an oxide, fluoride or chloride, HSE06 missed the measured gap by 0.3 eV on average, either way."}, "notes": ["Real 4f levels can lie within the gap, and absorb light below it.", "Coordinates of k are in the reciprocal axes of the conventional cell.", "The remaining notes are on the crystal's structure and ground state.", "Sm is calculated as trivalent, with its 4f electrons held in the core, so their moment and levels are left out. Its PAW file is pslibrary's, regenerated with an added f projector that was set by agreement with VASP.", "Sm's empty 4f level may really lie below the conduction band, and narrow the gap."], "structure": {"cell": {"a": 12.335, "b": 5.628, "c": 5.625}, "sites": [["Sm", "8d", 0.344, 0, 0], ["Pd", "4a", 0, 0, 0], ["O", "8e", 0.25, 0.2404, 0.25], ["O", "8f", 0, 0.1886, 0.6886]], "relaxed_in": "r²SCAN", "starting_structure": "a calculated one from the Alexandria database"}, "values": {"band_gap_eV": 1.68, "gap_type": "indirect", "valence_top_at": "zone-boundary point k = (0.5, 0.5, 0.5)", "conduction_bottom_at": "zone-boundary point k = (1, 0, 0)", "least_direct_gap_eV": 1.77, "least_direct_gap_at": "zone-boundary point k = (1, 0, 0)"}, "ground_state": {"method": "r²SCAN", "program": "our DFT code", "energy_above_hull_meV_per_atom": 17, "band_gap_eV": 0.49, "magnetic_order_without_4f_moments": "none"}, "run_times": {"this_property": ["Our DFT code, HSE06 single point with band energies (14 atoms, 90 k-points, bands at 3 k-points): 1.8 min on 16 vCPUs (AMD EPYC)."]}}